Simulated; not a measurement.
{"formula": "RbLaF4", "space_group": "P4/mmm", "property": "spin–orbit splittings at the band edges", "method": {"name": "r²SCAN with spin–orbit coupling", "program": "dft", "known_error": "In our tests on 11 semiconductors with no atom heavier than tellurium, r²SCAN's split-off energies were typically 5% under the measured ones (in Carrier and Wei, arXiv:cond-mat/0403409), while its gaps are usually too narrow, and its spin splittings have had only one test against measurement (Sakano et al., arXiv:1205.3005)."}, "notes": ["The bands, and so the gap, were made self-consistent with spin–orbit coupling, with no atom moved.", "The crystal has an inversion, which with time reversal keeps every level twofold, so no band's spins are split.", "The remaining notes are on the crystal's structure and ground state.", "The gap of a halide in r²SCAN is typically 25 to 35% too narrow, by our tests."], "caution": "Some of these results are doubtful; see the notes after them.", "values": {"r²SCAN_gap_without_the_coupling_eV": 7.04, "r²SCAN_gap_with_the_coupling_eV": 7.01, "valence_top_at": "M", "conduction_bottom_at": "A", "valence_spin_splitting_meV": 0, "valence_spin_splitting_coefficient_α_eV_Å": 0, "conduction_spin_splitting_meV": 0, "conduction_spin_splitting_coefficient_α_eV_Å": 0}, "structure": {"cell": {"a": 4.097, "c": 6.542}, "sites": [["Rb", "1a", 0, 0, 0], ["La", "1d", 0.5, 0.5, 0.5], ["F", "4i", 0, 0.5, 0.2962]], "relaxed_in": "r²SCAN", "starting_structure": "a calculated one from the Alexandria database"}, "ground_state": {"method": "r²SCAN", "program": "dft", "energy_above_hull_meV_per_atom": 24, "magnetic_order": "none"}, "notes_on_the_results": {"notes": ["Without the coupling, the conduction edge at A has three levels within 179 meV. With it, the second pair of levels there lies 216 meV higher than the first, and the third 285 meV higher. The closest fit to one threefold level has a split-off energy of 185 meV. That doesn't count as a value, since they may be unrelated f levels of La.", "Without the coupling, the valence edge isn't a threefold level that lies clear of the other bands, so it gets no split-off energy.", "The remaining notes are on the crystal's structure and ground state.", "The crystal lies 24 meV per atom above another structure of this formula, a measured one (COD 4328355) in space group Pnma."]}, "run_times": {"this_property": ["r²SCAN+SOC single point with band energies (6 atoms, 96 k-points, with a search for the band edges over many further k-points): 7 s on 16 vCPUs (Intel Xeon)."]}}